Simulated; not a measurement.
{"formula": "AlP", "space_group": "F-43m", "property": "refractive index and optical absorption", "method": {"name": "r²SCAN by independent particles, moved to HSE06's gap, without excitons, local fields, phonons or spin–orbit coupling", "program": "dft", "known_error": "In our tests on 54 crystals with direct gaps over 1.2 eV, it missed the refractive index measured below the gap by 3% on average, while Abbe numbers were about a quarter too high, and absorption near the edge was often only half the measured."}, "notes": ["The onsets share the error of HSE06's gap. In our tests on 150 semiconductors to which it gave 1 to 4 eV, HSE06 missed the measured gap by 0.3 eV on average, and was up to about 1 eV too narrow in ionic ones.", "The remaining notes are on the crystal's structure and ground state.", "The gap in r²SCAN is typically 20 to 30% too narrow, by our tests."], "caution": "Some of these results are doubtful; see the notes after them.", "values": {"refractive_index_at_long_wavelengths": 2.71, "electronic_permittivity": 7.36, "refractive_index_at_589_nm": 2.9, "abbe_number": null, "onset_of_direct_absorption_at_1_per_μm_eV": 4.21, "onset_above_band_gap_eV": 1.92, "onset_of_direct_absorption_at_10_per_μm_eV": 4.33, "direct_absorption_at_589_nm_per_μm": 0, "efficiency_of_an_ideal_solar_cell_0.5_μm_thick_by_direct_absorption_percent": 0.0}, "measured": ["The measured electronic permittivity is 7.54, at 300 K (quoted by Skelton et al., arXiv:2005.00277, 2020).", "Measured: electronic permittivity 7.54.", "Measured: electronic permittivity 7.5 (300 K).", "Measured: refractive index 3 (zincblende, 300 K).", "Measured: refractive index 3.03 (near the band-gap wavelength)."], "structure": {"cell": {"a": 5.479}, "sites": [["Al", "4a", 0, 0, 0], ["P", "4c", 0.25, 0.25, 0.25]], "relaxed_in": "r²SCAN", "starting_structure": "a measured one from the Crystallography Open Database"}, "ground_state": {"method": "r²SCAN", "program": "dft", "energy_above_hull_meV_per_atom": 0, "magnetic_order": "none"}, "notes_on_the_results": {"notes": ["Every transition is moved up by 0.25 eV, which makes the least direct gap 4.15 eV, as in HSE06. The band gap in HSE06 is 2.29 eV, and without phonons nothing is absorbed between the two.", "The transition across r²SCAN's least direct gap, at Γ, is allowed: its Kane energy 2|p|²/m is 17 eV, as a mean over polarisations. That is summed over the 3 transitions within about 0.03 eV of the lowest.", "Up to 11 eV, the mean ε₂, smoothed, has peaks of 34 at 5.2 eV and 17 at 6.2 eV.", "The index rises by 0.1483 from 656 to 486 nm, for an Abbe number of 12.8, which doesn't count, since the crystal absorbs at or near those wavelengths.", "Sunlight (AM1.5G) offers 9.2 mA/cm² above the band gap of 2.29 eV, of which a film 500 nm thick on a mirror, with no reflection at its front, absorbs 0.0. With only the radiative loss of a perfect absorber with that gap, a film's efficiency would be 0.0%. That counts only direct absorption. With so indirect a gap a real film also absorbs with a phonon's help, as silicon does, and could be far more efficient."]}, "run_times": {"this_property": ["HSE06 single point with band energies (2 atoms, 6×6×6 k-mesh, bands at 2 k-points): 7 s on 16 vCPUs (AMD EPYC).", "r²SCAN single point with independent-particle optics, 2 runs (2 atoms, 7×7×7 k-mesh): 1 s (1 k-point for the optics, 6 empty bands) and 2 s (9 empty bands) on 4 vCPUs (Intel Xeon).", "Together these used 2.1 vCPU-minutes."]}}